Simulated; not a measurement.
{"formula": "HgS", "space_group": "P3_221", "property": "point defect", "of": {"defect": "Ni on Hg's site"}, "method": {"name": "HSE06 supercell at one k-point, with the atoms relaxed from where r²SCAN+rVV10 left them after a search in PBEsol, and corrected for its size, with r²SCAN+rVV10's changes of energy in a larger supercell of 144 atoms", "program": "VASP 6.6.1, with our DFT code for the band gap and the permittivities, and pydefect 0.10.1 for the correction", "known_error": "Twelve levels of V to Ni in five semiconductors, none an oxide or halide, lay 0.2 eV too near the valence band on average and up to 0.75; those tests had no larger supercell and no relaxation in the hybrid."}, "notes": ["Charges from +4 to −2 were calculated, in a supercell of 54 atoms whose images lie 12.0 Å apart. There, at one mean-value k-point, away from Γ, VASP relaxed 43 defect structures with PBEsol, and then, with r²SCAN+rVV10, the best at each charge that the defect held. A relaxation stops, often at its first step in the second functional, once it is predicted to gain under 4 meV more in the first or 8 meV in the second, and that gain is counted. One that runs out of steps may have up to 50 meV left. The size correction (after Kumagai and Oba) uses a static permittivity of 15 to 21 by axis.", "An electron that might trap itself beside it wasn't sought. Places off the site weren't searched at a charge of 0, and so small an ion may lie lower at one. Only the nearest neighbours are listed, so longer bonds may be left out.", "The remaining notes are on the crystal's structure and ground state.", "The gap in r²SCAN+rVV10 is typically 20 to 30% too narrow, by our tests."], "caution": "Some of these results are doubtful; see the notes after them.", "structure": {"cell": {"a": 4.161, "c": 9.534}, "sites": [["Hg", "3a", 0.2768, 0, "2/3"], ["S", "3b", 0.5076, 0, "1/6"]], "relaxed_in": "r²SCAN+rVV10", "starting_structure": "a measured one from the Crystallography Open Database"}, "values": {"host_band_gap_eV": 2.3, "stable_charges": null, "transition_levels": [{"charges": "+3/0", "above_valence_band_eV": null, "below_conduction_band_eV": null}, {"charges": "0/-1", "above_valence_band_eV": 1.89, "below_conduction_band_eV": 0.41}]}, "ground_state": {"method": "r²SCAN+rVV10", "program": "our DFT code", "energy_above_hull_meV_per_atom": 0, "magnetic_order": "none"}, "notes_on_the_results": {"notes": ["VASP then relaxed the perfect cell and seven of the defect's structures in HSE06, on the same lattice but without dispersion forces. The perfect cell's atoms moved by up to 0.03 Å, which gained 0.07 eV, and the defect's structures were given the same moves beforehand. The valence-band top is the perfect cell's highest level, moved by r²SCAN's step from its k-point to the true top. The gap of 2.30 eV is HSE06's by our DFT code on r²SCAN's structure, plus the 0.09 eV by which relaxing widened it at the cell's k-point. These values leave out spin–orbit coupling, which narrows the ground state's gap by 0.02 eV.", "The study in r²SCAN has these doubts. The closed shell at a charge of +2 came out unstable beside a stable open one, from whose structure it wasn't started. So a lower form or spin of it may have been missed, and its energy and levels aren't settled. The hybrid started only from its structures, so a level beside a charge of +2 isn't settled here either.", "With r²SCAN+rVV10, VASP also relaxed the states that are stable or nearly so in a larger supercell, of 144 atoms whose images lie 15.7 Å apart, and corrected them likewise. That changed their energies by +0.49 eV at +4, +0.42 eV at +3, +0.40 eV at +2, −0.02 eV at +1, +0.01 eV at 0, −0.03 eV at −1 and +0.05 eV at −2. HSE06 wasn't run in that cell, and its energies at those charges are given the same changes. A still larger cell might move a level by up to as much again, either way.", "As the Fermi level rises through the gap, the defect's charge seems to go from +3 to 0, then −1. (+3/0) isn't settled, and came out 0.17 eV above the valence-band top and 2.13 eV below the conduction-band bottom. It takes more than one electron at once (negative U), and there the charge +2 lies 0.39 eV higher and +1 lies 0.16 eV higher. (0/−1) lies 1.89 eV above the valence-band top and 0.41 eV below the conduction-band bottom.", "Counting from the valence-band top, the study from r²SCAN+rVV10's energies, in HSE06's gap of 2.21 eV on r²SCAN's structure, has (+3/+1) at 0.10 eV; (+1/0) at 0.37 eV; (0/−1) at 1.69 eV. Not all of that study's levels are settled.", "At a charge of 0, with two unpaired electrons and 87% of the atoms' spin on one Ni, it has 4 S at 2.27 to 2.43 Å, where Hg had 2 S at 2.37 Å, and lies 0.3 Å off the site. At a charge of −1, with one unpaired electron and 93% of the atoms' spin on one Ni, it has 4 S at 2.33 to 2.39 Å, where Hg had 2 S at 2.37 Å, and lies 0.5 Å off the site. At a charge of +3, with one unpaired electron and 51% of the atoms' spin on one S, it has 4 S at 2.10 to 2.27 Å, where Hg had 2 S at 2.37 Å (of which 1 S is now 3.36 Å away), and lies 1.7 Å off the site, and one S atom has moved 2.8 Å towards the defect's site.", "At a charge of +4 it can rearrange, but the best such structure that was found misses being stable by 0.01 eV where it comes nearest: it has 4 S at 2.22 to 2.31 Å, where Hg had 2 S at 2.37 Å (of which 1 S is now 3.01 Å away), and lies 1.5 Å off the site, and one S atom has moved 2.7 Å off its site.", "The defect's own relaxation in HSE06 gained 0.05 eV at +4, 0.05 eV at +3, 0.04 eV at +2, 0.06 eV at +1, 0.02 eV at 0, 0.07 eV at −1 and 0.03 eV at −2.", "The following capture's numbers are only for information, and aren't settled, since one of its two states isn't counted as stable. At a charge of +3 the defect can capture an electron from the conduction-band bottom, which frees 1.73 eV. The atoms then move, by 5.4 amu^½ Å in mass-weighted distance, and give 0.27 eV to phonons, so the emission peaks at 1.46 eV. Of that relaxation, 0.05 eV is the correction for the cell's size, mostly for the ions' polarisation beyond it. The motion and its forces are only those within the cell. By the forces that set off that motion, the phonons' mean energy is 32 meV, and so the Huang–Rhys factor is 8.5. That makes the band 0.22 eV wide at half its height in the cold, and 0.30 eV at 300 K. The two states' parabolas cross 2.0 eV up, which is the classical barrier to capture without light. Any error in HSE06's gap passes into these energies. This capture is at the level (+3/+2), 0.57 eV above the valence-band top and 1.73 eV below the conduction-band bottom. That isn't among the levels above, since the state at a charge of +2 misses being stable by 0.39 eV where it comes nearest. In that state, it has 4 S at 2.15 to 2.28 Å, where Hg had 2 S at 2.37 Å (of which 1 S is now 3.44 Å away), and lies 1.8 Å off the site, and one S atom has moved 2.8 Å towards the defect's site.", "At a charge of +4 at least one starting structure didn't settle, or rearranged the whole cell, and is left out. Where Ni has a partly filled d or f shell, its levels are less sure, since its starting structures and spins are r²SCAN's, and a hybrid too can misplace such a shell. That near the valence-band top, and at so high a charge, (+3/0) may not lie in the gap at all, given the error of the correction for the cell's size."]}, "run_times": {"this_property": ["Our DFT code, r²SCAN single point, 2 runs (6 atoms): 6 s (72 k-points) and 11 s (300 k-points) on 4 vCPUs (AMD EPYC).", "Our DFT code, r²SCAN single point with band energies, 4 runs (6 atoms): from 6 s (72 k-points, bands at 12 k-points) to 11 s (72 k-points, bands at 69 k-points) on 4 vCPUs (AMD EPYC), summing to 30 s.", "Our DFT code, HSE06 single point with band energies (6 atoms, 72 k-points, bands at 2 k-points): 20 s on 16 vCPUs (AMD EPYC).", "Our DFT code, r²SCAN DFPT Γ-point phonons, permittivity and Born charges with their ground state (6 atoms, 144 k-points, further k-points of its own for the field's response): 19 s on 16 vCPUs (AMD EPYC).", "pydefect, finite-size charge corrections, 61 runs: 2 to 5 s each on 4 vCPUs, summing to 2.2 min.", "Its runs, timed or not, include those on the perfect crystal, and the semilocal search for the defect's structures."]}}